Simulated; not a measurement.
{"title": "the first reaction of H• near the C–Si back bond of (*Si)₂(*SiH)CH, on Si(100)-(2×1), with one H on each dimer atom", "sort": "an etchant's first reaction at a bond", "process": "chemical etching, by neutral molecules or atoms in a vacuum, with no ions, light or solvent", "equation": "the surface + H(g) → H (on its neighbour Si48), with none of the surface's bonds parted, though Si36–Si48 is stretched to 2.9 Å", "notation": "A star marks an atom that is bound to the rest of the solid, a dot a dangling bond, and (g) one molecule or atom in the gas.", "surface": "Si(100)-(2×1), with one H on each dimer atom. C took the place of the reacting Si atom.", "molecules": ["H, hydrogen atom"], "method": {"slab": "The slab was cut from the bulk crystal, with 7 atomic layers and an H-capped back. The lowest 2 layers and their H are held. For this record DFT relaxed all but the 32 held atoms of the slab's 80 (Si₅₅CH₂₄), in a periodic cell of 10.87 by 10.87 Å at 90° (1.18 nm²) that is 25 Å high. The cell's sides and the held atoms' places were set beforehand, with our DFT code, another plane-wave PAW code.", "dft": "Plane-wave PAW DFT in VASP 6.6.1, with a cutoff of 500 eV, a 2×2 mesh of k-points shifted from Γ by 0.5 and 0.5 of a step, Gaussian smearing of 0.01 eV and a dipole correction. Each gas is one molecule in a box, at the same cutoff. The PAW datasets are VASP's C_GW_new, H_GW and Si, whose projectors are applied in real space on slabs. Structures were converged on r²SCAN+rVV10's own forces, to 0.03 eV/Å unless a doubt says otherwise, by our optimiser, in which a learned potential only chooses the next point. Each energy is then a single point from a fresh start, with its total moment held at a whole number. Where a closed shell on a slab had orbitals that polarise easily, or a narrow gap, a start with opposed moments was tried too, and a triplet if that won, if the gap was narrow or, in r²SCAN+rVV10, if one atom had filled and empty levels close together. A molecule with a small gap was tried at other total moments. Other methods began from r²SCAN+rVV10's moments, and on a slab kept an open shell's total. The lowest state is given, and that search can miss a lower one. The values in HSE06-D3(BJ), rev-vdW-DF2 and RPBE are such single points on r²SCAN+rVV10's structures, and not those methods' own minima or saddles. RPBE has no dispersion term, so can put a state that dispersion binds, as it does a large adsorbed molecule, far too high. Short launches in RPBE start each run, seed its spins, and print the charges of r²SCAN+rVV10's orbitals, which they then hold still. Their energies and forces, of which VASP can warn, aren't used. HSE06's exact exchange is on VASP's coarser grid (PRECFOCK = Fast), which by an estimate puts about 1% of such cases off by 0.02 to 0.05 eV, or over 10% of a small value.", "search": "Paths were searched with the potential PET-MAD (PET-MAD-S 1.6, learned from r²SCAN without spin), with D3(BJ) added. From 3 choices of reacting atoms it relaxed 80 poses with the bonds half made, tried to climb from 5 of them to saddles, and drove the bonds from 10 other starts, and found 6 paths, repeats included. The choices were of these sorts: at the reacting atom; at its neighbour. One of the lowest paths was then tried in DFT. A lower path, or another reaction altogether, may exist. Any barrier between the gas and the path's start wasn't searched for in DFT. Beside those counts, a second search from 25 new starts, with another learned potential, offered DFT no further path. Paths that begin after some other reaction were refused.", "clusters": "A value “on a cluster” is the slab's in HSE06-D3(BJ), plus the named method's less HSE06-D3(BJ)'s on CH13Si4, which is cut from each structure around the reacting atoms, with H on its 10 cut bonds. A gas is its own cluster. Those runs are PySCF's, all-electron and scalar-relativistic (X2C), with density fitting and no counterpoise correction. The functionals are in x2c-TZVPPall with added diffuse functions, and the VV10 and rVV10 terms are evaluated on densities that were converged without them. CCSD(T) is on restricted Hartree–Fock orbitals in x2c-TZVPPall, with a frozen core, and without the empty natural orbitals that MP2 and HSE06 hardly fill. MP2 adds those orbitals and the step to x2c-QZVPPall with diffuse functions, without extrapolating. Whatever the cluster leaves out, such as most of a molecule's binding by dispersion, stays the hybrid's. As a test of the cut, the change from r²SCAN+rVV10 to HSE06-D3(BJ) in the reaction energy differs by 0.00 eV between cluster and slab, or 0% of that value. In six steps of deposition, ωB97M-V's values on a cluster lay a mean 0.07 eV (6%) from its values on the whole slab in our DFT code, mostly binding more, and 0.19 eV (25%) for one adsorption.", "zero_point_terms": "They are harmonic, from the vibrations of 8 atoms at and around the reacting bonds, with all the others held. DFT's are from central differences of 0.03 Å, which soften the turning of an X–H, so that a free H₂'s or HF's reads up to about 200i cm⁻¹. "}, "known_errors": ["For five abstractions of H from silanes and germane by H or Br atoms in the gas, whose measured activation energies are 0.03 to 0.22 eV, r²SCAN+rVV10 and HSE06-D3(BJ) gave no barrier, and CCSD(T) on r²SCAN+rVV10's paths was 67% too low, so all missed our mark. The highest step of one atom's removal didn't predict the measured activation energies of eight whole etches of Si and SiO₂, and missed our mark. Three of those, all by halogens or their atoms, had a stage for which no path to a stable product was found, and the other five were off by 0.8 eV on average (about 80%). These checks, and any counts of repeated searches, are from calculations in our DFT code, another code. The quickest 26 of 28 steps that were searched afresh in both codes had the same sort of outcome, though in one a search found only a part of the path. Their r²SCAN+rVV10 barriers and other energies differed by a mean 0.018 eV (under 2%), and by at most 0.05 eV but for two reaction energies (0.13 and 0.28 eV), whose searches probably found different products. The other 2 weren't compared.", "In a random 44 steps with a whole barrier, a harder search from another seed moved that by a mean 0.04 eV (3%), and lowered no highest saddle by over 0.05 eV, but in two it found only a barrier 0.3 or 0.5 eV (5 or 48%) higher. Of eight with a partial or stray path, it lowered one by 1.05 eV (75% of those barriers' mean). Of 11 with no barrier, it gave a saddle in one. ", "Energies are electronic ones, extrapolated to no smearing, with no zero-point, thermal or entropy terms and no spin–orbit coupling. They hold for this slab and coverage, and the slab's size wasn't varied for this case.", "Only this bond was searched, so the etchant may react more easily at another. "], "doubts": ["Semilocal DFT spreads an unpaired electron too widely, which usually lowers a radical's barriers, and can remove them.", "This is the flat monohydride, whereas a wafer that was last cleaned in HF is rougher and richer in H."], "reacting_bonds": {"mechanism_searched": "A search for the cleavage of just this bond found no path from the whole etchant and surface. So this one asked only for the radical's binding to either of its atoms, and the equation tells what followed.", "how_the_search_began": "at its neighbour", "bonds_to_form": ["Si48–H81"]}, "outcome": "No barrier was found along this path. DFT followed it downhill to the reacted state. It starts 0.08 eV below the reactants apart, with the gas's nearest atom 2.4 Å from one of the surface's.", "values": [{"quantity": "barrier from the path's start to its end", "definition": "No saddle was found, in r²SCAN+rVV10. The other methods didn't test that.", "eV": {"r²SCAN+rVV10": 0.0}}, {"quantity": "reaction energy", "definition": "The energy of the path's end less that of the reactants apart. It's negative where the step releases energy. The product is the minimum in which this path ends, and may not be the lowest.", "eV": {"r²SCAN+rVV10": -1.12, "CCSD(T) on a cluster": -0.94, "HSE06-D3(BJ)": -1.0, "rev-vdW-DF2": -1.21, "RPBE": -0.97, "ωB97M-V on a cluster": -0.97}, "agreement": "The slab's 3 methods with dispersion agree on the sign, and span 0.21 eV, or 19% of r²SCAN+rVV10's value. RPBE, without dispersion, has the same sign as r²SCAN+rVV10.", "zero_point_term_to_add_eV": {"r²SCAN+rVV10": 0.19}}], "states": {"about": "All of these are r²SCAN+rVV10's, unless a key names another method. An atom's number is its place in the cell, and a bonded neighbour is any atom within about 1.3 times the sum of the covalent radii, which at a saddle can be a mere contact. Energies count from the surface before the step, with any arriving gas far away. Stiff vibrations are the harmonic ones above 1300 cm⁻¹, of the atoms around the reacting bonds alone. An atom's moment is that within its Voronoi cell. A slab's gap and edges are those of the whole thin slab at its k-points, surface states and underside included, so they aren't the material's own. Those points omit Γ, so they can overstate even the slab's gap, and serve only to compare states. The dipole is the whole cell's, and is positive where its positive end is on top. Bader's charges are left out where their basins were doubtful, and on a slab with covalent bonds between like atoms, where their signs can mislead. Hirshfeld's are on another scale, and are usually several times smaller. ", "in_order": [{"state": "the surface before the step", "is": "a minimum", "stiff_vibrations_per_cm": [2145, 3012], "bonded_neighbours_Å": {"Si48": "C49 1.96, Si36 2.33, Si33 2.41, Si56 2.41"}, "hirshfeld_charges_e": {"Si48": 0.1}, "gap_eV": {"r²SCAN+rVV10": 1.65, "HSE06-D3(BJ)": 2.08}, "band_edges_from_the_vacuum_eV": {"r²SCAN+rVV10": {"highest_filled": -5.2, "lowest_empty": -3.55}, "HSE06-D3(BJ)": {"highest_filled": -5.43, "lowest_empty": -3.35}}, "dipole_e_Å": 0.09}, {"state": "the arriving gas", "is": "an atom of H", "bonded_neighbours_Å": {"H81": "none"}, "hirshfeld_charges_e": {"H81": 0.0}, "moments_muB": {"molecule": 1.0, "H81": 1.0}}, {"state": "the path's start", "is": "no minimum, but the point from which DFT's free relaxation began, as the potential's search placed it", "energy_eV": -0.08, "lengths_Å": {"Si48–H81": 3.58}}, {"state": "the path's end", "is": "a minimum", "energy_eV": -1.12, "lengths_Å": {"Si48–H81": 1.52}, "stiff_vibrations_per_cm": [1985, 2135, 3001], "bonded_neighbours_Å": {"Si48": "H81 1.52, C49 1.97, Si56 2.44, Si33 2.44, Si36 2.90", "H81": "Si48 1.52"}, "hirshfeld_charges_e": {"Si48": 0.12, "H81": -0.09}, "moments_muB": {"cell": 1.0, "Si36": 0.45}, "gap_eV": {"r²SCAN+rVV10": 0.63, "HSE06-D3(BJ)": 0.94}, "dipole_e_Å": 0.03}]}, "structures": {"about": "Positions in Å of the reacting groups and the atoms that hold them, with the vacuum along +z. The minima and saddles are r²SCAN+rVV10's. The slab is periodic in its plane, so two bonded atoms may be printed a cell apart.", "the path's start": "Si33 0.06 5.45 12.52; Si36 2.72 2.71 12.15; Si48 1.67 4.10 13.70; C49 3.25 4.91 14.53; Si56 0.60 2.31 14.92; H81 1.22 4.82 17.18", "the path's end": "Si33 0.07 5.43 12.49; Si36 2.72 2.69 12.18; Si48 1.49 4.39 14.18; C49 3.34 4.93 14.60; Si56 0.61 2.26 14.95; H81 0.81 5.17 15.29"}, "run_times": ["search for the step's paths with the learned potential PET-MAD and D3(BJ), 2 runs (81 atoms): 966 to 2,720 s each on 16 vCPUs (AMD EPYC).", "starts for a second search with the learned potential PET-MAD and D3(BJ), 2 runs (81 atoms): 122 to 147 s each on 8 vCPUs (AMD EPYC).", "searches for saddles and their ends with a learned potential, and not DFT, 2 runs (81 atoms): 83 to 130 s each on one shared H100.", "search for the lowest product with the learned potential PET-MAD and D3(BJ) (81 atoms): 215 s on 16 vCPUs (AMD EPYC).", "single points of a molecule or a capped cluster in HSE06-D3(BJ), ωB97M-V, r²SCAN+rVV10, in a triple-zeta basis, in PySCF, 3 runs (1 to 18 atoms): 7 to 264 s each on 8 vCPUs (AMD EPYC, Intel Xeon).", "CCSD(T) of a molecule or a capped cluster in a triple-zeta basis, with MP2 in a quadruple-zeta one, in PySCF, 2 runs (1 to 17 atoms): 4 to 146 s each on 8 vCPUs (AMD EPYC).", "CCSD(T) of a molecule or a capped cluster in a triple-zeta basis, with MP2 in a quadruple-zeta one, in PySCF (18 atoms): 637 s on 16 vCPUs (AMD EPYC).", "search for open lines to the bond with the learned potential PET-MAD and D3(BJ) (81 atoms): 288 s on 16 vCPUs (AMD EPYC).", "search for an intact product with the learned potential PET-MAD and D3(BJ) (81 atoms): 248 s on 16 vCPUs (AMD EPYC)."]}